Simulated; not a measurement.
{"formula": "Ta3Nb4Au", "space_group": "Pmmm", "property": "relaxed structure and formation energy", "method": {"name": "r²SCAN", "program": "our DFT code", "known_error": "On alloys and other crystals with few anions or none in our tests, it missed measured formation enthalpies by 0.05 eV per atom and volumes by 1.5% on average. Its competing phases and elements may have used any of our builds. Put on one zero, their energies agreed within 0.13 meV per atom in nine of ten, but about one magnetic run in fifty ended in another state."}, "notes": ["A learned potential took the relaxation's first steps, and DFT finished it. No distortion of lower symmetry was looked for, except any that an order of spins or orbitals brings, so the crystal may be unstable against one.", "The values with spin–orbit coupling rest on a further run, with no atom moved. All the others leave it out. In our tests on six compounds, our DFT code and VASP differed by 0.01 eV per atom on average in the coupling's effect on the formation energy.", "The hull is built from a list of measured and predicted phases of these elements, in the same method. Most of those were relaxed by a learned potential and then loosely by DFT, which in a few left the potential's cell as it was.", "In our tests the cohesive energies of 22 transition metals missed by 0.4 eV per atom on average, and a compound carries its elements' errors in proportion.", "The states at the Fermi level are averaged over about 0.1 eV.", "A label such as Ta1 counts that element's sites, in the structure's order.", "The formation energy is relative to bcc Ta, bcc Nb and fcc Au.", "Our list of phases has no other structure of this formula, so none was compared."], "values": {"formation_energy_eV_per_atom": -0.032, "energy_above_hull_meV_per_atom": 52, "cohesive_energy_eV_per_atom": 6.66, "band_gap_eV": 0.0, "states_at_fermi_level_per_eV_per_atom": 0.94, "unenhanced_sommerfeld_coefficient_mJ_per_K2_per_mol_of_atoms": 2.21, "density_g_per_cm3": 12.9, "volume_Å3_per_atom": 17.88, "magnetic_order": "none", "formation_energy_with_spin_orbit_eV_per_atom": -0.046, "band_gap_with_spin_orbit_eV": 0.0, "states_at_fermi_level_with_spin_orbit_per_eV_per_atom": 0.91, "dimensions_of_bonding": 3, "is_polar": false, "nearest_neighbours_Å": {"Ta–Nb": 2.8, "Nb–Au": 2.84}, "neighbours": {"Ta1": "8 Nb (4 at 2.80 and 4 at 2.89 Å) and 6 Ta (4 at 3.28 and 2 at 3.36 Å)", "Ta2": "8 Nb (2 at 2.80, 2 at 2.84 and 4 at 2.89 Å), 2 Au at 3.25 Å and 4 Ta (2 at 3.28 and 2 at 3.36 Å)", "Nb1": "8 Ta (4 at 2.84 and 4 at 2.89 Å) and 6 Nb (4 at 3.25 and 2 at 3.36 Å)", "Nb2": "4 Ta at 2.80 Å, 4 Au at 2.89 Å and 6 Nb (4 at 3.28 and 2 at 3.36 Å)", "Nb3": "6 Ta (2 at 2.80 and 4 at 2.89 Å), 2 Au at 2.84 Å and 6 Nb (2 at 3.25, 2 at 3.28 and 2 at 3.36 Å)", "Au": "8 Nb (4 at 2.84 and 4 at 2.89 Å) and 4 Ta at 3.25 Å"}, "shortest_distances_of_other_pairs_Å": {"Au–Au": 3.36}, "lowest_mixture_of_other_formulas": [{"formula": "TaNb12Au3", "space_group": "Pmmm", "share_of_atoms": 0.667, "formation_energy_eV_per_atom": -0.121, "structure_is_by_analogy": true}, {"formula": "Ta", "space_group": "P-42_1m", "share_of_atoms": 0.333, "formation_energy_eV_per_atom": -0.01, "lies_below_the_elements_reference": true, "structure_is_from": "the Materials Project"}], "energy_above_that_mixture_meV_per_atom": 52}, "structure": {"cell": {"a": 3.363, "b": 4.7, "c": 9.05}, "sites": [["Ta", "1a", 0, 0, 0], ["Ta", "2r", 0, 0.5, 0.2523], ["Nb", "1f", 0.5, 0.5, 0], ["Nb", "1h", 0.5, 0.5, 0.5], ["Nb", "2s", 0.5, 0, 0.2475], ["Au", "1c", 0, 0, 0.5]], "relaxed_in": "r²SCAN", "before_relaxation": {"source": "a calculated one from the Alexandria database", "space_group": "Pmmm", "cell": {"a": 3.391, "b": 4.697, "c": 9.114}, "sites": [["Ta", "1a", 0, 0, 0], ["Ta", "2r", 0, 0.5, 0.2524], ["Nb", "1f", 0.5, 0.5, 0], ["Nb", "1h", 0.5, 0.5, 0.5], ["Nb", "2s", 0.5, 0, 0.2474], ["Au", "1c", 0, 0, 0.5]]}}, "notes_on_the_results": {"notes": ["No lower state came from starting with parallel or opposed spins."]}, "run_times": {"relaxation_and_ground_state": ["The learned potential PET-MAD, first guess at the structure, which DFT may not use (8 atoms): 13 s on 4 vCPUs (AMD EPYC).", "Our DFT code, r²SCAN single point, 19 runs (8 atoms): from 10 s (240 k-points, light settings) to 29 s (240 k-points, spin-polarised, light settings) on 4 vCPUs (AMD EPYC), summing to 5.8 min.", "Our DFT code, r²SCAN single point, 4 runs (16 atoms, spin-polarised, light settings): from 12 s (120 k-points) to 15 s (112 k-points) on 16 vCPUs (AMD EPYC), summing to 56 s.", "Our DFT code, r²SCAN relaxation (8 atoms, 252 k-points, 7 steps): 9 s on 16 vCPUs (AMD EPYC).", "Our DFT code, r²SCAN single point with band energies (8 atoms, 288 k-points, bands at 269 k-points): 10 s on 16 vCPUs (AMD EPYC).", "Our DFT code, r²SCAN single point with density of states (8 atoms, 162 k-points, 1,296-point k-mesh for the density of states): 10 s on 16 vCPUs (AMD EPYC).", "Our DFT code, r²SCAN+SOC single point with density of states (8 atoms, 162 k-points, 1,296-point k-mesh for the density of states): 29 s on 16 vCPUs (AMD EPYC).", "Together these used 54 vCPU-minutes."]}}